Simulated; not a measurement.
{"property": "energy of a planar fault", "host": "InAs", "host_structure": "zinc-blende", "fault": "intrinsic stacking fault on (1 1 1)", "condition": "10×10²⁰ free electrons per cm³", "series": ["The intrinsic stacking fault on (1 1 1) in zinc-blende InAs, by free carriers"], "definition": "The energy is the excess over the perfect crystal, for each unit of the fault's area. The carriers have a uniform background of opposite charge in place of dopants, in the neutral crystal's lattice. The smearing weakens their binding, and a deep level can draw only on the carriers of this short cell.", "method": "r²SCAN, with plane waves and PAW, in a periodic cell of 28 atoms with no vacuum, and one fault in its 49 Å. The stacking defines the structure, so none was searched for. The atoms and the cell relaxed along the normal, keeping the threefold symmetry. The plane waves faded out smoothly about a cutoff of 390 eV, with Gaussian smearing of 0.1 eV, and energies are taken to zero width. It was relaxed on 12×12×1 k-points, and its energy is on 23×23×2. The DFT code's search for lower electronic states ran on each final structure, and included magnetic ones. HSE06, PBEsol and LDA repeated it as single points on r²SCAN's structures, at 300, 300 and 300 eV. The structures were scaled by 0.996 for PBEsol and 0.986 for LDA, which brings the pure host to that functional's own volume. HSE06 took the coarser mesh, and its energies add r²SCAN's change from that to the finer one. There is no spin–orbit coupling, and no vibration or temperature. Neighbours are listed out to 3.23 Å, or to 1.22 times the nearest one's distance if that is more.", "known_errors": "Against measured intrinsic, I2 and single Shockley faults in 20 semiconductors, the median error was 10% (6 mJ/m²) in r²SCAN, 11% in HSE06, 18% in PBEsol and 29% in LDA. r²SCAN missed by a factor of 1.7 to 4.6 in ZnO, where it was low, and in GaN, InN, BeO, ZnS and ZnSe, where it was high. Other stackings' energies weren't checked. Cells half as long again moved 14 faults' energies by 1.2 mJ/m² (0.5%) on average, and at most by 9 (2.5%). The effect of strain or of carriers hasn't been checked against measurements.", "fault_energy_mJ_per_m2": {"r2SCAN": 41.9, "HSE06": 39.4, "PBEsol": 44.3, "LDA": 47.3}, "agreement": "The methods agree on the sign. They span 7.9, or 18% of their mean size.", "at_the_fault_r2SCAN": {"energy_for_each_cell_of_the_plane_meV": 42.2, "area_of_that_cell_ang2": 16.16, "on_the_coarser_mesh_mJ_per_m2": 45.7, "expansion_along_the_normal_ang": 0.008, "layers_by_cubic_or_hexagonal_stacking": "cccccchhcccccc", "nearest_inequivalent_atoms": [{"element": "As", "height_ang": -3.97, "stacking": "cubic", "neighbours_ang": "4 In at 2.645", "bader_charge_e": -0.87}, {"element": "In", "height_ang": -3.09, "stacking": "hexagonal", "neighbours_ang": "3 As at 2.645, 1 As at 2.654", "bader_charge_e": 0.81}, {"element": "As", "height_ang": -0.44, "stacking": "hexagonal", "neighbours_ang": "3 In at 2.646, 1 In at 2.654", "bader_charge_e": -0.88}, {"element": "In", "height_ang": 0.44, "stacking": "hexagonal", "neighbours_ang": "4 As at 2.647", "bader_charge_e": 0.82}, {"element": "As", "height_ang": 3.09, "stacking": "hexagonal", "neighbours_ang": "3 In at 2.644, 1 In at 2.650", "bader_charge_e": -0.87}, {"element": "In", "height_ang": 3.97, "stacking": "cubic", "neighbours_ang": "4 As at 2.643", "bader_charge_e": 0.82}]}, "perfect_crystal_r2SCAN": {"space_group": "F-43m (216)", "unstrained_cell_to_which_the_indices_refer": {"a_ang": 6.109, "b_ang": 6.109, "c_ang": 6.109, "alpha": 90.0, "beta": 90.0, "gamma": 90.0}, "bulk_modulus_at_fixed_shape_and_sites_GPa": 57, "unstrained_gap_eV": 0.09, "atoms": [{"element": "As", "neighbours_ang": "4 In at 2.645", "bader_charge_e": -0.86}, {"element": "In", "neighbours_ang": "4 As at 2.645", "bader_charge_e": 0.81}]}, "structure_r2SCAN": {"space_group": "P3m1 (156)", "cell_ang": [[4.32, 0.0, 0.0], [2.16, 3.741, 0.0], [0.0, 0.0, 49.387]], "atoms_ang": ["In 0.000 0.000 -0.005", "As 0.000 0.000 2.641", "In 4.320 2.494 3.523", "As 4.320 2.494 6.168", "In 2.160 1.247 7.051", "As 2.160 1.247 9.697", "In 0.000 0.000 10.578", "As 0.000 0.000 13.225", "In 4.320 2.494 14.106", "As 4.320 2.494 16.753", "In 2.160 1.247 17.632", "As 2.160 1.247 20.278", "In 0.000 0.000 21.158", "As 0.000 0.000 23.812", "In 2.160 1.247 24.695", "As 2.160 1.247 27.344", "In 0.000 0.000 28.222", "As 0.000 0.000 30.864", "In 4.320 2.494 31.746", "As 4.320 2.494 34.390", "In 2.160 1.247 35.273", "As 2.160 1.247 37.917", "In 0.000 0.000 38.800", "As 0.000 0.000 41.445", "In 4.320 2.494 42.328", "As 4.320 2.494 44.973", "In 2.160 1.247 45.855", "As 2.160 1.247 48.500"]}, "run_times": ["r²SCAN relaxation of the perfect crystal, in the DFT code (2 atoms): 10 s on 8 vCPUs (AMD EPYC).", "r²SCAN relaxation of a fault, with single points of it and of the perfect crystal, in the DFT code (28 atoms): 977 s on 16 vCPUs (AMD EPYC 9755).", "HSE06 single points on r²SCAN's structures, in the DFT code (28 atoms): 1,695 s on 16 vCPUs (AMD EPYC 9755).", "PBEsol search for the perfect crystal's volume, in the DFT code (2 atoms): 4 s on 8 vCPUs (AMD EPYC).", "PBEsol single points on r²SCAN's structures, in the DFT code (28 atoms): 389 s on 16 vCPUs (AMD EPYC 9755).", "LDA search for the perfect crystal's volume, in the DFT code (2 atoms): 4 s on 8 vCPUs (AMD EPYC).", "LDA single points on r²SCAN's structures, in the DFT code (28 atoms): 348 s on 16 vCPUs (AMD EPYC 9755)."]}